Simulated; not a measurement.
{"material": "amorphous Zr₆₀Ta₄₀ oxide", "family": "amorphous high-κ oxides", "design": {"base": "Zr", "second": "Ta", "second_percent": 40, "third": null, "third_percent": 0, "fourth": null, "fourth_percent": 0, "nitrogen": 0}, "nominal_atomic_percent": {"O": 68.75, "Ta": 12.5, "Zr": 18.75}, "method": "One cell of this glass, which learned potentials quenched from the melt and DFT then relaxed. One cell's values scatter about the glass's. Springs kept the hot anions from pairing. So fast a quench leaves more disorder than a real glass has, and the composition may really crystallise or unmix. VASP then calculated the cells in r²SCAN+rVV10 at one k-point, without spin. A cell counts as relaxed if no force is over 0.15 eV/Å. A learned potential proposes how the ions follow a strain or a field, and directions in which it slides are pinned. That can leave one cell's modulus a fifth too high. The moduli are Voigt's averages, an upper bound. Neighbours are counted within 1.32 times the cation's usual distance to its three nearest anions, and their means are over the cations. The mean bond length averages each kind of bond's median. The formation energy is from the elements' crystals and molecules, whose runs had their own cutoff and k-meshes, with no correction. The electrons' responses are plain r²SCAN's. The spectrum is of independent electrons on a finer mesh, with the empty bands raised by HSE06's shift. Tauc's line is fitted where α is 30,000 to 200,000 per cm, and no gap is given where it ends well below the cells' lowest transitions. The index is at 633 nm, from ε∞ in a finite field, with that spectrum's dispersion.", "check_against_measurements": {"summary": "Against measurements on dense films and bulk glasses of oxides and oxynitrides, this method's mean error, and its root-mean-square error in a change, were: density 1% low and 5% (45 cases); Young's modulus 18% low and 21% (29 cases); index 1% high and 3% (34 cases); dielectric constant κ 3% low and 37% (76 cases); Tauc gap 13% low and 23% (31 cases, and 1 with no value). Over amorphous materials of all sorts, they were 1% high and 2% for 50 bond lengths, and 1% high and 13% for 53 coordination numbers. No formation energy or thermal conductivity was compared.", "properties": {"density": {"bar": "met", "least_change_taken_as_resolved": "12%"}, "Young's modulus": {"bar": "missed, with an error in a change of 21% (23% among films), against a bar of 11% and 64% for predicting no change", "least_change_taken_as_resolved": "26%"}, "refractive index": {"bar": "missed, with an error in a change of 4.1% among films, against a bar of 3.5% and 19% for predicting no change", "least_change_taken_as_resolved": "7%"}, "dielectric constant κ": {"bar": "missed, with an error in a change of 37% (45% among films), against a bar of 15% and 90% for predicting no change", "least_change_taken_as_resolved": "57%"}, "Tauc gap": {"bar": "missed, with an error in a change of 23%, against a bar of 9% and 39% for predicting no change", "least_change_taken_as_resolved": "26%"}, "mean bond length": {"bar": "missed, with an error in a change of 2.7% among films, against a bar of 2% and 22% for predicting no change", "least_change_taken_as_resolved": "4%"}, "mean coordination number": {"bar": "missed, with an error in a change of 13% (15% among films), against a bar of 10% and 69% for predicting no change", "least_change_taken_as_resolved": "17%"}}}, "known_limit": "In the comparison with measurements, five of nine films with much La or Zr had a calculated κ of 1.6 to 1.8 times the measured one, though two of LaLuO₃ had a third too little. So a rise in κ that comes from adding either may not be real.", "atoms_in_the_cell": {"O": 68, "Ta": 12, "Zr": 19}, "density_g_per_cm3": 6.67, "youngs_modulus_gpa": 118.757, "mean_coordination": 6.323, "mean_bond_length_angstrom": 2.084, "formation_energy_ev_per_atom": -3.394, "static_dielectric_constant": 22.261, "refractive_index": 2.188, "tauc_gap_ev": 4.681, "bulk_modulus_gpa": 103.684, "shear_modulus_gpa": 45.358, "electronic_dielectric_constant": 4.605, "hse06_gap_between_levels_at_gamma_ev": 4.725, "failures": [], "structure_from_the_learned_potential": {"cubic_cell_side_angstrom": 10.846, "positions_angstrom": {"O": [[4.488, 2.979, 0.69], [6.647, 9.776, 10.746], [0.151, 6.688, 1.476], [5.577, 7.377, 10.169], [9.48, 10.665, 9.963], [2.006, 8.349, 7.745], [4.605, 1.431, 5.096], [4.817, 8.221, 7.691], [7.005, 1.464, 5.618], [6.296, 10.377, 8.182], [10.395, 5.315, 9.69], [8.073, 6.869, 10.593], [7.877, 6.145, 2.324], [7.189, 4.22, 0.741], [5.428, 10.083, 5.84], [3.797, 5.798, 3.214], [1.248, 10.231, 9.606], [5.849, 7.424, 1.976], [10.53, 8.053, 9.937], [6.13, 4.726, 9.471], [5.047, 4.32, 6.598], [1.418, 3.82, 9.885], [10.589, 9.963, 4.006], [0.828, 4.024, 7.148], [4.58, 0.957, 10.1], [6.086, 9.441, 3.427], [3.7, 10.571, 8.059], [2.443, 10.788, 5.769], [9.578, 4.099, 4.094], [3.432, 5.563, 8.537], [6.277, 6.908, 4.898], [9.91, 1.331, 1.56], [3.206, 5.785, 5.676], [7.961, 2.701, 2.9], [5.598, 1.08, 2.571], [3.156, 8.354, 10.137], [3.607, 2.394, 7.886], [2.003, 1.252, 0.268], [4.198, 9.869, 0.906], [3.264, 10.725, 3.127], [8.02, 8.881, 5.477], [2.378, 7.976, 2.262], [1.252, 8.105, 5.273], [10.518, 10.014, 7.02], [0.614, 1.687, 8.785], [2.011, 6.383, 10.722], [9.812, 2.57, 10.293], [4.549, 5.503, 0.67], [5.426, 3.976, 3.319], [7.318, 6.445, 7.516], [7.288, 4.257, 5.493], [8.918, 4.309, 8.074], [7.428, 1.734, 0.19], [0.809, 5.335, 4.106], [2.03, 4.416, 1.709], [3.783, 8.254, 4.547], [8.117, 0.321, 3.614], [8.625, 9.057, 1.907], [0.862, 1.754, 4.064], [3.236, 2.432, 2.815], [0.246, 10.029, 1.173], [10.285, 7.409, 7.319], [9.677, 2.436, 5.929], [2.524, 3.073, 5.387], [8.186, 8.551, 8.571], [9.411, 7.299, 4.096], [6.407, 2.419, 8.194], [10.016, 4.268, 1.378]], "Ta": [[6.592, 6.141, 0.691], [2.687, 1.239, 4.444], [0.805, 4.993, 0.441], [0.406, 8.961, 8.34], [6.132, 0.364, 4.176], [3.837, 6.555, 10.007], [3.928, 4.121, 2.165], [8.217, 2.81, 4.834], [0.032, 0.821, 10.631], [9.585, 10.522, 2.616], [8.562, 2.887, 1.15], [10.644, 3.576, 8.738]], "Zr": [[8.376, 9.07, 10.544], [5.99, 2.77, 10.172], [4.975, 9.585, 9.679], [1.31, 8.334, 0.568], [4.267, 8.767, 2.603], [3.363, 9.055, 6.374], [5.142, 5.31, 4.802], [9.03, 6.571, 8.644], [6.85, 4.444, 7.602], [0.455, 3.428, 5.069], [2.189, 6.801, 4.146], [7.418, 7.837, 3.571], [10.156, 8.661, 5.519], [9.851, 5.742, 2.944], [2.641, 1.118, 9.1], [3.885, 1.002, 1.375], [5.292, 0.998, 7.131], [3.037, 4.239, 7.041], [6.73, 8.616, 7.059]]}}, "structure_relaxed_by_dft": {"cubic_cell_side_angstrom": 10.752, "positions_angstrom": {"O": [[4.327, 2.943, 0.61], [6.574, 9.627, 0.043], [0.359, 6.327, 2.104], [5.609, 7.258, 10.123], [9.64, 10.494, 9.739], [1.707, 8.598, 7.739], [4.674, 1.4, 5.061], [4.767, 8.005, 7.575], [7.011, 1.34, 5.639], [6.308, 10.185, 8.11], [10.438, 5.366, 9.616], [8.07, 6.922, 10.653], [7.778, 6.063, 2.387], [7.033, 4.338, 0.305], [5.425, 9.91, 5.747], [3.353, 5.83, 2.935], [1.365, 10.165, 9.648], [5.67, 7.221, 2.24], [10.589, 8.027, 10.122], [5.31, 4.753, 8.942], [5.06, 4.546, 6.19], [1.4, 3.783, 9.935], [10.579, 9.801, 4.053], [0.925, 3.932, 7.137], [4.618, 0.889, 10.015], [6.105, 9.361, 3.313], [3.727, 10.428, 7.978], [2.486, 10.591, 5.716], [9.79, 3.386, 3.718], [2.878, 5.67, 8.313], [6.314, 6.984, 5.083], [9.713, 1.417, 1.482], [2.908, 5.646, 5.469], [7.671, 2.964, 2.715], [5.672, 1.069, 2.48], [3.281, 8.119, 9.759], [3.763, 2.403, 7.889], [2.042, 1.31, 0.294], [3.848, 9.664, 0.788], [3.473, 10.561, 3.161], [8.009, 8.908, 5.391], [2.201, 8.161, 2.264], [1.33, 8.016, 5.274], [10.197, 10.028, 6.93], [0.71, 1.667, 8.718], [2.138, 6.364, 0.094], [9.695, 2.534, 10.116], [4.566, 5.41, 0.654], [5.232, 4.28, 3.279], [7.262, 6.428, 7.553], [7.588, 4.093, 5.379], [8.845, 4.368, 8.077], [7.182, 1.84, 0.022], [0.503, 5.188, 4.474], [1.84, 4.086, 1.745], [3.778, 7.869, 4.5], [8.192, 0.607, 3.635], [8.637, 9.093, 2.018], [0.925, 1.531, 3.982], [3.323, 2.334, 2.828], [0.345, 10.143, 1.255], [10.204, 7.402, 7.382], [9.657, 2.299, 5.975], [2.543, 2.855, 5.443], [8.302, 8.538, 8.581], [9.339, 7.086, 4.2], [6.428, 2.513, 7.982], [9.734, 4.382, 1.213]], "Ta": [[6.514, 6.163, 0.808], [2.726, 1.162, 4.421], [0.781, 5.056, 0.551], [0.061, 9.125, 8.421], [6.12, 0.336, 4.132], [3.9, 6.278, 9.729], [3.782, 4.083, 2.094], [8.297, 2.512, 4.689], [0.135, 0.93, 10.6], [9.704, 10.506, 2.649], [8.356, 2.909, 1.011], [10.625, 3.596, 8.698]], "Zr": [[8.36, 9.051, 10.563], [5.726, 2.891, 9.874], [4.967, 9.421, 9.579], [1.68, 8.512, 0.35], [4.152, 8.656, 2.647], [3.171, 8.824, 6.397], [4.753, 5.804, 4.561], [8.971, 6.504, 8.702], [6.813, 4.464, 7.245], [0.519, 3.224, 5.137], [1.758, 6.695, 3.877], [7.425, 7.784, 3.628], [10.097, 8.515, 5.559], [9.627, 5.353, 3.107], [2.695, 1.097, 9.005], [3.967, 0.961, 1.354], [5.358, 0.923, 7.047], [3.166, 4.247, 6.939], [6.688, 8.466, 6.923]]}}, "run_times": ["melt and quench on the learned potential PET-MAD-S 1.6 (with VASP's single points, to correct its pressure), 6 runs (96 to 99 atoms): 2,937 to 3,166 s each on 4 vCPUs (Intel Xeon).", "r²SCAN+rVV10 relaxation in VASP, 6 runs (96 to 99 atoms): 292 to 1,304 s each on 16 vCPUs (AMD EPYC, Intel Xeon).", "r²SCAN response to a field in VASP, 4 runs (96 to 99 atoms): 1,890 to 2,385 s each on 16 vCPUs (AMD EPYC, Intel Xeon).", "r²SCAN+rVV10 force constants in VASP, 4 runs (96 to 99 atoms): 435 to 702 s each on 16 vCPUs (AMD EPYC, Intel Xeon).", "r²SCAN+rVV10 elastic constants in VASP, 6 runs (96 to 99 atoms): 502 to 1,195 s each on 16 vCPUs (AMD EPYC, Intel Xeon).", "HSE06 levels in VASP, 4 runs (96 to 99 atoms): 176 to 360 s each on 16 vCPUs (AMD EPYC, Intel Xeon).", "r²SCAN optical spectrum in VASP, 4 runs (96 to 99 atoms): 463 to 715 s each on 16 vCPUs (AMD EPYC, Intel Xeon)."]}